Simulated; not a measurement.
{"formula": "NiPd3", "space_group": "P6_3/mmc", "property": "magnetocrystalline anisotropy and orbital moments", "method": {"name": "r²SCAN with spin–orbit coupling, in the projected form, by second variation, summed by tetrahedra", "program": "dft", "known_error": "On 20 ferromagnetic metals in our tests, given their measured structures and orders, it had the measured easy direction for 16 and the anisotropy constant within a factor of two for 10, but another order can reverse its sign. r²SCAN has no unique form for spins that can tilt. On 60 random magnets with small cells, in the DFT code but with smearing, older PAW data and coarser k-meshes, the spin–orbit part in its multicollinear form, which we trust less, differed from the projected form's by a median of 21%, and had the other sign for 6. In the projected form, second variation came within 10% of self-consistent runs for 56 of the 58 of those that had both."}, "notes": ["The anisotropy field is 2K/M, the magnetic hardness is √(K/μ₀M²), and the bound on the energy product is for a coercivity as large as that field.", "The anisotropy is for 0 K, and includes the dipolar energy. We haven't tested the orbital moments against measurements.", "The remaining notes are on the crystal's structure and ground state.", "r²SCAN can give a metal moments that are too large, or that the real one lacks, and can choose the wrong order."], "caution": "The crystal's structure or ground state is in some doubt; see the notes after the results.", "values": {"anisotropy_constant_MJ_per_m3": 1.03, "anisotropy_energy_meV_per_magnetic_atom": 0.37, "easy_axis": "c", "direction_is_clear_of_the_k_point_error": true, "anisotropy_field_T": 6.3, "magnetic_hardness_parameter": 2.75, "bound_on_the_energy_product_kJ_per_m3": 34, "spin_magnetisation_T": 0.41, "orbital_moments_μB": {"spins along c": {"Ni": 0.077, "Pd": 0.033}, "spins along a": {"Ni": 0.076, "Pd": 0.033}}}, "structure": {"cell": {"a": 5.449, "c": 4.414}, "sites": [["Ni", "2c", "1/3", "2/3", 0.25], ["Pd", "6h", 0.8306, 0.6612, 0.25]], "relaxed_in": "r²SCAN", "starting_structure": "a calculated one from the Open Quantum Materials Database"}, "ground_state": {"method": "r²SCAN", "program": "dft", "energy_above_hull_meV_per_atom": 58, "magnetic_order": "ferromagnetic"}, "notes_on_the_results": {"notes": ["Spin–orbit coupling is added to the collinear state by second variation. In r²SCAN the spin moments within atomic spheres are Ni 1.24, Pd 0.29 μB.", "The easy axis is c. Spins at right angles to it, along a, cost 0.366 meV per magnetic atom more, so K = 1.03 MJ/m³, to within about 0.19 from the k-points and how they are summed.", "In meV per magnetic atom, the energy along a less that along c is made of +0.227 from spin–orbit coupling in second variation with smearing, +0.138 from removing the smearing and +0.001 from the dipolar fields between the atoms (without a sample's shape). Half the change in each element's spin–orbit energy is Ni −0.006, Pd +0.218. That splits what two elements cause together equally between them, and would add up to the first part if second order were exact. The shares leave out what removing the smearing adds, so they are at best a rough guide to which element causes the anisotropy.", "Orbital moments are means over a site's atoms, projected on orthogonalised (Löwdin) atomic orbitals, in second variation, and positive where parallel to the atom's spin.", "The dipolar part is summed over the spin density of the run without spin–orbit coupling. It leaves out each atom's field on itself, taking an atom to be all the points that lie nearest to it.", "In its projected form, r²SCAN sees the spin density only along the direction that is being tested, so a tilt of the spins away from that direction has no exchange field.", "The finest k-mesh has 6,480 points. The directions' energies are summed on it by tetrahedra, which have no smearing but converge more slowly with the k-mesh. The density, the spin and orbital moments and the elements' shares have a Gaussian smearing of 0.1 eV. The PAW data and the cutoff, of 528 eV, are the defaults of the DFT code.", "The remaining notes are on the crystal's structure and ground state.", "The crystal lies 58 meV per atom above another structure of this formula, one built by analogy with a form of NiPdPt₂, in space group P4/mmm.", "A distortion to a lower symmetry shifts atoms by up to 0.05 Å, which is averaged out in the structure that is given."]}, "run_times": {"this_property": ["r²SCAN single point (16 atoms, 240 k-points, spin-polarised): 23 s on 8 vCPUs (Intel Xeon).", "NumPy and SciPy, dipolar sum over the spin density: 4 s on 8 vCPUs (Intel Xeon).", "r²SCAN single point with force-theorem magnetic anisotropy, continued from the converged state, 2 runs (16 atoms, 240 k-points, spin-polarised): 5.4 min (1,920-point k-mesh for the non-self-consistent bands) and 19 min (6,480-point k-mesh for the non-self-consistent bands) on 8 vCPUs (Intel Xeon).", "Together these used 3.3 vCPU-hours."]}}